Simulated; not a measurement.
{"formula": "C13H14N2O3S", "space_group": "P-1", "property": "electric field gradients and quadrupole couplings", "method": {"name": "r²SCAN+rVV10", "program": "dft", "known_error": "In our tests on 74 crystals, 83 quadrupole couplings of various elements lay typically 10% from the measured ones, and within 25% four times in five, though small ones can be far off."}, "notes": ["The gradients are for atoms at rest. Vzz is the tensor's principal value of largest size. A coupling is the size of eQVzz/h, for the isotope's tabulated quadrupole moment Q (Stone, IAEA, INDC(NDS)-0833, 2021). A site's number counts its element's sites in the structure's order.", "Our tests had no ²H, and no ¹⁴N in a molecule. Where water or a CH₃, NH₃ or NH₄ group turns, a measured coupling is an average, and can be far smaller.", "The remaining notes are on the crystal's structure and ground state.", "In a crystal of molecules, the gap in r²SCAN+rVV10 was typically 35 to 45% narrower than by G₀W₀ in our tests."], "caution": "Some of these results are doubtful; see the notes after them.", "values": {"sites": {"C1": {"Vzz_1e21_V_per_m2": 2.11, "asymmetry": 0.3}, "C2": {"Vzz_1e21_V_per_m2": 2.8, "asymmetry": 0.2}, "C3": {"Vzz_1e21_V_per_m2": -3.25, "asymmetry": 0.62}, "C4": {"Vzz_1e21_V_per_m2": 0.52, "asymmetry": 0.68}, "C5": {"Vzz_1e21_V_per_m2": 3.04, "asymmetry": 0.55}, "C6": {"Vzz_1e21_V_per_m2": 1.91, "asymmetry": 0.67}, "C7": {"Vzz_1e21_V_per_m2": 1.4, "asymmetry": 0.59}, "C8": {"Vzz_1e21_V_per_m2": -3.63, "asymmetry": 0.06}, "C9": {"Vzz_1e21_V_per_m2": 2.51, "asymmetry": 0.65}, "C10": {"Vzz_1e21_V_per_m2": -3.18, "asymmetry": 0.85}, "C11": {"Vzz_1e21_V_per_m2": 3.0, "asymmetry": 0.0}, "C12": {"Vzz_1e21_V_per_m2": 1.92, "asymmetry": 0.27}, "C13": {"Vzz_1e21_V_per_m2": 5.04, "asymmetry": 0.04}, "H1": {"Vzz_1e21_V_per_m2": 3.28, "asymmetry": 0.18, "isotope": "2H", "quadrupole_coupling_size_MHz": 0.227, "highest_NQR_line_MHz": 0.18}, "H2": {"Vzz_1e21_V_per_m2": 2.84, "asymmetry": 0.04, "isotope": "2H", "quadrupole_coupling_size_MHz": 0.196, "highest_NQR_line_MHz": 0.149}, "H3": {"Vzz_1e21_V_per_m2": 2.83, "asymmetry": 0.09, "isotope": "2H", "quadrupole_coupling_size_MHz": 0.195, "highest_NQR_line_MHz": 0.151}, "H4": {"Vzz_1e21_V_per_m2": 2.91, "asymmetry": 0.09, "isotope": "2H", "quadrupole_coupling_size_MHz": 0.201, "highest_NQR_line_MHz": 0.155}, "H5": {"Vzz_1e21_V_per_m2": 2.78, "asymmetry": 0.03, "isotope": "2H", "quadrupole_coupling_size_MHz": 0.192, "highest_NQR_line_MHz": 0.146}, "H6": {"Vzz_1e21_V_per_m2": 2.57, "asymmetry": 0.03, "isotope": "2H", "quadrupole_coupling_size_MHz": 0.177, "highest_NQR_line_MHz": 0.135}, "H7": {"Vzz_1e21_V_per_m2": 3.1, "asymmetry": 0.13, "isotope": "2H", "quadrupole_coupling_size_MHz": 0.215, "highest_NQR_line_MHz": 0.168}, "H8": {"Vzz_1e21_V_per_m2": 2.76, "asymmetry": 0.06, "isotope": "2H", "quadrupole_coupling_size_MHz": 0.191, "highest_NQR_line_MHz": 0.146}, "H9": {"Vzz_1e21_V_per_m2": 3.09, "asymmetry": 0.19, "isotope": "2H", "quadrupole_coupling_size_MHz": 0.214, "highest_NQR_line_MHz": 0.171}, "H10": {"Vzz_1e21_V_per_m2": 2.88, "asymmetry": 0.09, "isotope": "2H", "quadrupole_coupling_size_MHz": 0.199, "highest_NQR_line_MHz": 0.154}, "H11": {"Vzz_1e21_V_per_m2": 2.79, "asymmetry": 0.07, "isotope": "2H", "quadrupole_coupling_size_MHz": 0.193, "highest_NQR_line_MHz": 0.148}, "H12": {"Vzz_1e21_V_per_m2": 2.85, "asymmetry": 0.09, "isotope": "2H", "quadrupole_coupling_size_MHz": 0.197, "highest_NQR_line_MHz": 0.152}, "H13": {"Vzz_1e21_V_per_m2": 2.69, "asymmetry": 0.09, "isotope": "2H", "quadrupole_coupling_size_MHz": 0.186, "highest_NQR_line_MHz": 0.144}, "H14": {"Vzz_1e21_V_per_m2": 2.77, "asymmetry": 0.1, "isotope": "2H", "quadrupole_coupling_size_MHz": 0.192, "highest_NQR_line_MHz": 0.148}, "O1": {"Vzz_1e21_V_per_m2": 14.9, "asymmetry": 0.79, "isotope": "17O", "quadrupole_coupling_size_MHz": 9.2, "highest_NQR_line_MHz": 2.52}, "O2": {"Vzz_1e21_V_per_m2": 15.8, "asymmetry": 0.37, "isotope": "17O", "quadrupole_coupling_size_MHz": 9.77, "highest_NQR_line_MHz": 2.86}, "O3": {"Vzz_1e21_V_per_m2": -14.6, "asymmetry": 0.24, "isotope": "17O", "quadrupole_coupling_size_MHz": 9.06, "highest_NQR_line_MHz": 2.69}, "N1": {"Vzz_1e21_V_per_m2": -7.26, "asymmetry": 0.38, "Vzz_axis": "at 82° to the line to its nearest atom, an H", "isotope": "14N", "quadrupole_coupling_size_MHz": 3.59, "highest_NQR_line_MHz": 3.03}, "N2": {"Vzz_1e21_V_per_m2": -6.8, "asymmetry": 0.41, "Vzz_axis": "at 88° to the line to its nearest atom, an H", "isotope": "14N", "quadrupole_coupling_size_MHz": 3.36, "highest_NQR_line_MHz": 2.87}, "S": {"Vzz_1e21_V_per_m2": 21.0, "asymmetry": 0.58, "isotope": "33S", "quadrupole_coupling_size_MHz": 35.3, "highest_NQR_line_MHz": 18.6}}}, "structure": {"cell": {"a": 7.288, "b": 7.483, "c": 11.061, "alpha": 87.57, "beta": 86.33, "gamma": 88.66}, "sites": [["C", "2i", 0.0136, 0.1527, 0.1292], ["C", "2i", 0.0276, 0.9819, 0.1808], ["C", "2i", 0.0934, 0.7021, 0.4405], ["C", "2i", 0.0788, 0.2864, 0.6005], ["C", "2i", 0.1066, 0.3073, 0.7338], ["C", "2i", 0.1258, 0.1262, 0.7995], ["C", "2i", 0.1502, 0.7311, 0.5653], ["C", "2i", 0.1573, 0.7812, 0.9043], ["C", "2i", 0.2195, 0.5951, 0.2473], ["C", "2i", 0.2471, 0.2482, 0.5275], ["C", "2i", 0.294, 0.0615, 0.8379], ["C", "2i", 0.3106, 0.89, 0.8906], ["C", "2i", 0.392, 0.1335, 0.3507], ["H", "2i", 0.0318, 0.5471, 0.1277], ["H", "2i", 0.0447, 0.6915, 0.6342], ["H", "2i", 0.1336, 0.236, 0.1137], ["H", "2i", 0.161, 0.9309, 0.2055], ["H", "2i", 0.1741, 0.8732, 0.5764], ["H", "2i", 0.2307, 0.3834, 0.7434], ["H", "2i", 0.2737, 0.5866, 0.9975], ["H", "2i", 0.2775, 0.6564, 0.5805], ["H", "2i", 0.3695, 0.6603, 0.3877], ["H", "2i", 0.3491, 0.0967, 0.2633], ["H", "2i", 0.4131, 0.1465, 0.8262], ["H", "2i", 0.4418, 0.8389, 0.9199], ["H", "2i", 0.4638, 0.0217, 0.3947], ["H", "2i", 0.4795, 0.2493, 0.3385], ["O", "2i", 0.1657, 0.6092, 0.9485], ["O", "2i", 0.2243, 0.1769, 0.4205], ["O", "2i", 0.4006, 0.2741, 0.5622], ["N", "2i", 0.0489, 0.5901, 0.212], ["N", "2i", 0.2389, 0.6561, 0.3604], ["S", "2i", 0.4071, 0.5276, 0.1622]], "relaxed_in": "r²SCAN+rVV10", "starting_structure": "a measured one from the Crystallography Open Database"}, "ground_state": {"method": "r²SCAN+rVV10", "program": "dft", "energy_above_hull_meV_per_atom": 189, "magnetic_order": "none"}, "notes_on_the_results": {"notes": ["By Löwdin's projections, N1's p orbital along the axis of Vzz holds 1.57 electrons, and the two across it 1.23 each on average; N2's p orbital along the axis of Vzz holds 1.58 electrons, and the two across it 1.24 each on average. These counts move charge from anions to cations, so they compare only between sites with like neighbours, and to about 0.03 electron. In our tests such counts followed large changes of a gradient, but not always those of about 10%.", "Where the asymmetry is near 1, Vzz's sign and axis say little.", "The remaining notes are on the crystal's structure and ground state.", "Its volume ends 6% smaller than in the measured structure from which it began. The calculation leaves out thermal and zero-point expansion."]}, "run_times": {"this_property": ["r²SCAN+rVV10 single point with electric field gradients (66 atoms, 72 k-points): 24 s on 16 vCPUs (Intel Xeon).", "r²SCAN+rVV10 single point (66 atoms, 72 k-points): 42 s on 16 vCPUs (Intel Xeon).", "Together these used 18 vCPU-minutes."]}}